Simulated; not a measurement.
{"formula": "Pd3Ag2S", "space_group": "P4_132", "property": "core-level shift in X-ray photoemission", "of": {"line": "Pd 3d", "reference": "palladium, in space group 225"}, "method": {"name": "r²SCAN without spin–orbit coupling, with a core electron lifted to the Fermi level on one atom in a supercell of 48 atoms, and the valence electrons relaxed (ΔSCF). Our own script subtracts the reference crystal's result", "program": "VASP 6.6.1", "known_error": "In our tests on 43 lines of metals it missed the measured shifts by 0.3 eV on average, and Pd's and Pt's in intermetallics were about 0.6 too high."}, "notes": ["A positive shift is a higher binding energy than the reference's. The initial-state part is from the level's depth in the ground state, and the screening part is positive where the hole is screened less well than in the reference. Satellites, vibrations and surfaces are left out.", "The level's depth is from the crystal's own cell, and the screening part from two runs of the supercell with the same settings, with the hole and without. There the hole's atom is a species of its own, and the others may have softer PAW files.", "The reference was calculated at its measured structure."], "structure": {"cell": {"a": 7.284}, "sites": [["Pd", "12d", 0.125, 0.1946, 0.4446], ["Ag", "8c", 0.0586, 0.0586, 0.0586], ["S", "4a", 0.375, 0.375, 0.375]], "relaxed_in": "r²SCAN", "starting_structure": "a calculated one from the Materials Cloud three-dimensional crystals database, as copied in the data set Massive Atomic Diversity"}, "values": {"binding_energy_from_the_fermi_level_eV": 336.18, "binding_energy_shift_eV": 1.1, "initial_state_part_eV": 0.48, "screening_part_eV": 0.62, "counted_from": "the Fermi level", "reference_counted_from": "the Fermi level"}, "ground_state": {"method": "r²SCAN", "program": "our DFT code", "energy_above_hull_meV_per_atom": 0, "magnetic_order": "none"}, "run_times": {"this_property": ["VASP, r²SCAN ground state with its core levels, 2 runs: 15 s (1 atom, 24×24×24 k-mesh) and 6.7 min (24 atoms, 256 k-points) on 16 vCPUs (AMD EPYC).", "VASP, r²SCAN ΔSCF core-level binding energy from a ground state and a core-hole run, 2 runs: 4.9 min (27 atoms, 4×4×4 k-mesh) and 13 min (48 atoms, 3×3×3 k-mesh) on 16 vCPUs (AMD EPYC).", "Together these used 6.6 vCPU-hours.", "Its runs, timed or not, include those on its reference."]}}